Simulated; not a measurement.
{"material": "amorphous Al₂O₃", "defect": "interstitial Mg", "method": "These results are calculated by density functional theory, in the hybrid HSE06 unless a key names another functional. The film is modelled by 6 periodic cells, with no surface, which were chosen from 8 for a low energy and a wide gap. First the learned potential PET-MAD-S 1.6 quenched them from the melt at about 60 K/ps, with springs to keep hot anions from pairing. r²SCAN then aged each by keeping whichever of over 100 local disturbances lowered it, and r²SCAN+rVV10 relaxed it to zero stress. Plain r²SCAN then relaxed its atoms once more. Each site is a random hollow of a cell. The film only relaxes about the defect, and isn't melted or annealed with it, so an impurity that was there during growth may be bonded otherwise. The search can move the defect by a bond or more, and to another place at each charge. Our plane-wave PAW DFT code relaxed each charge at fixed volume and spin, first in r²SCAN (500 eV) from distorted starts and from the neighbouring charges' structures, and then in HSE06 (450 eV) from the best of those, at the k-point (¼, ¼, ¼), with Γ too for the band edges. Spin–orbit coupling and zero-point motion are left out. Charged cells have Kumagai and Oba's correction, and vertical levels that of Gake et al., both in our own code, with the film's dielectric constants from perturbation theory in r²SCAN, at Γ in one to three of its cells.", "known_error": "In our tests, mostly on vacancies, H and main-group guests in oxides and nitrides, a site's thermodynamic level in HSE06 moved by 0.05 eV in VASP at the same structures (root mean square), by 0.2 in a cell four times as large, and by 0.2 with 60% more starts, which moved a mean of six sites by 0.1. Most hardly moved, and a few by 1 eV or more. Those starts moved HSE06's vertical levels by 0.4 eV, and formation energies in both HSE06 and r²SCAN by 0.2, apart from two sites in Si₃N₄. Where we compared them, HSE06's gaps of such cells lay from about 1.5 eV under measured ones (SiO₂ and AlN) to about 1 over (Nb₂O₅), so whether a level near an edge is in a real film's gap isn't settled.", "check_against_measurements": "In HSE06, eleven vertical levels in amorphous oxides were 0.9 eV from measured absorption, photoemission and detrapping energies (root mean square), which misses our bar of 0.6, though an absorption also has the attraction that these leave out. The error in a change was 1.2 eV, against 2.1 for predicting none. HSE06's thermodynamic levels in two silicate glasses failed against redox potentials in melts: under 80% of pairs were in order, and changes were worse than predicting none. A melt compensates each charge and these cells don't, and the errors follow the defect's charge, by about 1 eV for each unit.", "definitions": "A level is the Fermi level at which two relaxed charges are equal in energy, whatever barrier lies between them. A vertical level keeps the atoms of its first charge, and has no attraction between electron and hole. Each method's edges are its own highest filled and lowest empty levels of the same cell with nothing added. They can be tail states, and they and the film's own traps can lie on the miscoordinated atoms that a fast quench leaves. U is the level at which a charge gains an electron less that at which it loses one. It is given only at sites where every carrier is on or beside the defect, and the spin on the Mg changes in both steps with no bond between anions made or broken, so its mean needn't be the difference of the mean levels. A carrier counts as spread if under about half of it lies in a sphere of 15 atoms' volume. So small a cell can't hold a shallow, hydrogen-like state. A state with no unpaired electron is spin-restricted. Each method has its own state of each charge, which is the lowest that it found, except that one with a spread carrier has to be 0.7 eV lower to count, and one with a carrier trapped elsewhere 0.5 eV. Charges that weren't tried can be lower, as the film itself can trap further carriers. A bond is any contact within 0.45 Å of the covalent radii's sum that no third atom bridges at over 80°. Formation energies have the Fermi level at the method's own valence edge, and exchange atoms with hcp Mg. They leave out what the glass itself gained, where undoing the defect shows a gain. If the Mg held all the change, its formal valence would be the charge. An atom's spin or share is that in its Voronoi cell.", "charges_tried": ["+2", "+1", "0"], "site": "3 of 6", "place_angstrom": [9.65, 7.07, 8.04], "the_host_cells_atoms_by_number_of_bonds_in_r2scan": {"Al": {"4": 24, "5": 19, "6": 1}, "O": {"2": 4, "3": 59, "4": 3}}, "structure_before_relaxing_made_from_the_r2scan_host": {"lattice_angstrom": [[10.36, -0.039, 0.271], [-0.034, 10.699, -0.003], [0.277, 0.0, 10.578]], "positions_angstrom": {"Al1": [6.64, 3.49, 2.89], "Al2": [4.87, 0.6, 7.61], "Al3": [2.27, 4.06, 1.76], "Al4": [3.29, 3.56, 9.6], "Al5": [0.26, 8.84, 6.88], "Al6": [3.86, 2.22, 3.16], "Al7": [3.17, 7.87, 3.93], "Al8": [5.97, -0.2, 2.23], "Al9": [10.06, 8.43, 10.14], "Al10": [8.07, 2.17, 9.55], "Al11": [4.71, -0.04, 4.65], "Al12": [8.14, 10.13, 8.16], "Al13": [0.46, 6.26, 5.13], "Al14": [3.46, 5.35, 4.43], "Al15": [5.37, 5.02, 0.51], "Al16": [1.55, 4.8, 7.58], "Al17": [7.13, 4.72, 5.48], "Al18": [10.1, 0.79, 10.67], "Al19": [1.89, 7.46, 0.78], "Al20": [8.29, 7.27, 4.02], "Al21": [7.85, 9.95, 4.78], "Al22": [5.95, 6.98, 3.01], "Al23": [2.87, 0.37, 9.79], "Al24": [0.23, 5.87, 2.11], "Al25": [1.54, 1.74, 7.71], "Al26": [4.91, 2.13, 0.48], "Al27": [2.73, 7.64, 8.69], "Al28": [7.89, 6.03, 0.9], "Al29": [6.01, 8.45, 6.64], "Al30": [8.56, 1.35, 2.71], "Al31": [9.77, 3.57, 4.16], "Al32": [2.48, 9.98, 6.29], "Al33": [5.62, 10.11, 9.77], "Al34": [0.95, 1.42, 2.79], "Al35": [4.57, 7.96, 0.97], "Al36": [2.71, 10.08, 2.18], "Al37": [9.54, 3.67, 7.27], "Al38": [4.51, 5.61, 7.4], "Al39": [10.14, 9.27, 2.44], "Al40": [4.81, 3.06, 5.75], "Al41": [7.15, 7.49, 9.43], "Al42": [9.93, 0.85, 5.75], "Al43": [10.46, 4.06, 10.46], "Al44": [6.22, 3.58, 8.28], "O45": [9.73, 6.1, 3.99], "O46": [8.01, 3.18, 8.09], "O47": [0.76, 10.31, 5.93], "O48": [9.71, 9.16, 8.56], "O49": [5.12, 10.07, 6.33], "O50": [7.03, 6.0, 4.34], "O51": [5.39, 2.39, 2.24], "O52": [5.5, 8.72, 2.36], "O53": [8.98, 8.91, 3.73], "O54": [2.1, 6.56, 4.51], "O55": [1.24, 0.91, 9.28], "O56": [1.8, 3.81, 10.6], "O57": [6.08, 3.57, 4.6], "O58": [1.96, 5.85, 1.54], "O59": [8.75, 4.0, 5.64], "O60": [3.99, 3.88, 0.65], "O61": [2.33, 10.07, 0.54], "O62": [8.89, 0.64, 4.27], "O63": [9.52, 5.29, 1.0], "O64": [4.83, 7.33, 7.3], "O65": [8.72, 0.54, 9.47], "O66": [9.81, 9.76, 0.74], "O67": [3.24, 9.4, 4.8], "O68": [7.5, 0.5, 1.72], "O69": [6.82, 5.84, 10.0], "O70": [4.52, 6.76, 4.11], "O71": [0.61, 4.18, 2.72], "O72": [6.48, 0.24, 8.48], "O73": [6.27, 4.9, 6.99], "O74": [6.35, -0.06, 4.04], "O75": [3.4, 4.04, 3.31], "O76": [10.36, 2.04, 7.15], "O77": [5.26, 6.37, 12.15], "O78": [8.5, 10.51, 6.46], "O79": [2.94, 0.8, 7.09], "O80": [3.82, 1.87, 9.85], "O81": [7.62, 7.09, 2.31], "O82": [2.41, 2.12, 2.14], "O83": [4.13, 1.72, 4.85], "O84": [1.13, 10.33, 2.92], "O85": [2.72, 6.01, 7.96], "O86": [10.08, 7.45, 6.29], "O87": [6.79, 4.61, 1.56], "O88": [3.88, 4.59, 5.97], "O89": [6.04, 8.53, 10.32], "O90": [5.19, 0.34, 0.63], "O91": [4.09, 0.24, 2.92], "O92": [7.08, 8.35, 5.21], "O93": [0.41, 2.14, 4.32], "O94": [2.04, 8.68, 7.39], "O95": [2.98, 8.29, 2.2], "O96": [10.09, 1.34, 1.84], "O97": [8.33, 3.04, 3.17], "O98": [6.45, 2.78, 9.97], "O99": [4.09, 10.17, 8.88], "O100": [7.21, 8.49, 7.98], "O101": [10.36, 4.52, 8.72], "O102": [8.67, 7.4, 10.3], "O103": [3.35, 7.56, -0.3], "O104": [0.7, 4.76, 6.04], "O105": [5.34, 2.32, 7.24], "O106": [2.33, 3.29, 8.04], "O107": [1.25, 7.65, 9.76], "O108": [4.68, 4.48, 8.83], "O109": [9.48, 2.62, 10.47], "O110": [10.73, 7.66, 2.03], "Mg111": [9.65, 7.07, 8.04]}}, "gap_in_hse06_ev": 5.53, "gap_in_r2scan_ev": 4.41, "levels": [{"charges": "+2/+1", "above_valence_edge_in_hse06_ev": 4.67, "below_conduction_edge_in_hse06_ev": 0.85, "above_valence_edge_in_r2scan_ev": 3.71}, {"charges": "+1/0", "above_valence_edge_in_hse06_ev": 4.36, "below_conduction_edge_in_hse06_ev": 1.16, "above_valence_edge_in_r2scan_ev": 3.57}, {"charges": "+2/0", "above_valence_edge_in_hse06_ev": 4.52, "below_conduction_edge_in_hse06_ev": 1.01, "above_valence_edge_in_r2scan_ev": 3.64}], "vertical_levels": [{"from_charge": "+1", "to_charge": "+2", "above_valence_edge_in_hse06_ev": 2.23, "below_conduction_edge_in_hse06_ev": 3.3}, {"from_charge": "0", "to_charge": "+1", "above_valence_edge_in_hse06_ev": 2.85, "below_conduction_edge_in_hse06_ev": 2.67}], "u_by_charge_in_hse06_ev": {"+1": -0.31}, "states_in_hse06": [{"charge": "+2", "unpaired_electrons": 0, "lowest_of_the_charges_tried_at_fermi_levels": "below 4.52 eV", "formation_energy_in_r2scan_ev": -6.09, "correction_included_in_hse06_ev": 1.16, "bonds_of_the_added_Mg": "O at 1.90, O at 1.92, O at 1.97, O at 1.98 Å", "unpaired_electrons_tried_in_either_method": [0], "starts": {"HSE06": 1, "r²SCAN": 9}, "largest_force_ev_per_angstrom": 0.019, "relaxed_positions_of_atoms_that_moved_over_0.15_angstrom": {"Al2": [4.58, 0.79, 7.64], "Al5": [0.4, 8.93, 6.92], "Al17": [7.25, 4.76, 5.58], "Al20": [8.54, 7.09, 3.79], "Al22": [5.83, 7.13, 2.78], "Al28": [7.87, 5.85, 0.87], "Al29": [5.77, 8.88, 7.06], "Al32": [2.64, 10.03, 6.28], "Al35": [4.48, 8.03, 0.88], "Al41": [7.17, 7.46, 9.59], "O45": [9.96, 6.07, 3.95], "O49": [4.62, 10.21, 6.35], "O50": [7.65, 6.34, 5.09], "O53": [8.83, 8.82, 3.73], "O57": [6.12, 3.83, 4.55], "O64": [4.72, 7.51, 7.58], "O65": [8.56, 0.52, 9.47], "O67": [3.19, 9.42, 4.63], "O72": [6.37, -0.24, 8.17], "O77": [5.25, 6.43, 11.97], "O78": [8.65, 10.38, 6.5], "O79": [2.82, 0.92, 7.12], "O81": [7.51, 6.73, 2.45], "O92": [6.8, 8.73, 5.65], "O100": [7.39, 8.26, 8.07], "O102": [8.66, 7.4, 10.52], "Mg111": [8.16, 7.56, 6.48]}}, {"charge": "+1", "unpaired_electrons": 1, "carriers": "on or beside the defect", "formation_energy_in_r2scan_ev": -2.39, "correction_included_in_hse06_ev": 0.39, "bonds_of_the_added_Mg": "O at 1.96, O at 1.99, O at 2.00, Al at 2.85 Å", "atoms_with_most_spin": [{"atom": "Mg111", "spin": 0.35}, {"atom": "Al17", "spin": 0.17, "from_the_added_atom_angstrom": 2.8, "bonds": "O at 1.79, O at 1.79, O at 1.81, O at 1.83, Mg at 2.85 Å"}], "unpaired_electrons_tried_in_either_method": [1], "starts": {"HSE06": 1, "r²SCAN": 19}, "largest_force_ev_per_angstrom": 0.027, "relaxed_positions_of_atoms_that_moved_over_0.15_angstrom": {"Al2": [4.61, 0.77, 7.7], "Al5": [0.4, 8.97, 6.9], "Al17": [7.23, 4.91, 5.51], "Al20": [8.48, 7.15, 3.59], "Al27": [2.91, 7.72, 8.64], "Al28": [7.92, 5.86, 0.8], "Al29": [5.79, 8.86, 7.06], "Al32": [2.64, 10.06, 6.3], "Al40": [4.9, 3.19, 5.74], "Al41": [7.18, 7.44, 9.58], "O49": [4.64, 10.2, 6.38], "O50": [7.15, 6.35, 4.44], "O53": [8.84, 8.86, 3.7], "O57": [6.12, 3.81, 4.55], "O64": [4.71, 7.51, 7.61], "O65": [8.55, 0.55, 9.46], "O67": [3.17, 9.45, 4.66], "O72": [6.32, -0.23, 8.23], "O79": [2.84, 0.93, 7.18], "O81": [7.57, 6.96, 2.14], "O86": [10.1, 7.61, 6.24], "O92": [6.86, 8.66, 5.68], "O100": [7.36, 8.31, 8.09], "O102": [8.76, 7.28, 10.28], "Mg111": [8.15, 7.4, 6.55]}}, {"charge": "0", "unpaired_electrons": 0, "carriers": "on or beside the defect", "lowest_of_the_charges_tried_at_fermi_levels": "above 4.52 eV", "formation_energy_in_r2scan_ev": 1.18, "bonds_of_the_added_Mg": "O at 1.99, O at 2.06, O at 2.12, Al at 2.77 Å", "other_minima": [{"uncorrected_energy_over_this_in_hse06_ev": 0.15, "unpaired_electrons": 0}], "unpaired_electrons_tried_in_either_method": [0, 2], "starts": {"HSE06": 2, "r²SCAN": 21}, "largest_force_ev_per_angstrom": 0.028, "relaxed_positions_of_atoms_that_moved_over_0.15_angstrom": {"Al2": [4.77, 0.71, 7.7], "Al5": [0.42, 9.01, 6.91], "Al17": [7.31, 4.99, 5.58], "Al20": [8.4, 7.16, 3.63], "Al28": [7.9, 5.91, 0.78], "Al29": [5.81, 8.6, 6.83], "Al32": [2.66, 10.05, 6.33], "Al37": [9.47, 3.84, 7.2], "Al40": [4.99, 3.25, 5.78], "O47": [0.88, 10.46, 6.01], "O49": [4.82, 10.12, 6.39], "O50": [7.04, 6.19, 4.24], "O57": [6.17, 3.79, 4.56], "O59": [8.76, 3.83, 5.51], "O64": [4.72, 7.38, 7.48], "O73": [6.04, 4.75, 6.87], "O81": [7.59, 7.05, 2.08], "O83": [4.27, 1.83, 4.87], "O86": [10.2, 7.67, 6.22], "O92": [7.02, 8.5, 5.57], "Mg111": [8.32, 7.29, 6.74]}}]}